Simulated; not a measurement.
{"formula": "RhRuS4", "space_group": "P2_1/c", "property": "magnetic moments under pressure", "method": {"name": "r²SCAN, from cells of slightly less and more volume with the shape and atoms relaxed, at 0 K", "program": "dft", "known_error": "In our tests of r²SCAN on three strongly magnetic metals, the net moment's fall with pressure was within 12% of the measured one in two of them, but three times too small in YFe₂, and in 29 crystals whose d ln m/d ln V was 1 or more, another meta-GGA found no magnetic order in half, and typically differed by a factor of two in the rest."}, "caution": "The crystal's structure or ground state is in some doubt; see the notes after the results.", "structure": {"cell": {"a": 5.652, "b": 5.678, "c": 5.703, "beta": 89.45}, "sites": [["Rh", "2a", 0, 0, 0], ["Ru", "2d", 0.5, 0, 0.5], ["S", "4e", 0.1148, 0.109, 0.393], ["S", "4e", 0.3913, 0.6159, 0.3844]], "relaxed_in": "r²SCAN", "starting_structure": "a calculated one from the Materials Project"}, "values": {"log_moment_slope_with_log_volume": 6.01, "hydrostatic_bulk_modulus_GPa": 153}, "ground_state": {"method": "r²SCAN", "program": "dft", "energy_above_hull_meV_per_atom": 53, "magnetic_order": "antiferromagnetic"}, "notes_on_the_results": {"notes": ["With 2% less and more volume (steps of 0.02 in ln V), and the shape and atoms relaxed, in the same magnetic order, the pressure changes by +3.19 and −2.92 GPa, which is a bulk modulus of 153 GPa. Each 1% of volume changes a by 0.31%, b by 0.31% and c by 0.38%, and the angles too.", "The integral of the spin density's size, which is 0.11 μB per atom, changes by −13.80% when squeezed and by +10.25% when stretched, so d ln m/d ln V is 6.01.", "The remaining notes are on the crystal's structure and ground state.", "DFT often gives a metal weak moments that the real one lacks, so this one's may not be real.", "The ground state leaves out spin–orbit coupling, which is strong on Rh, and can change or remove the moments, and with them the order and any gap."]}, "run_times": {"this_property": ["r²SCAN relaxation in a fixed cell, 9 runs (24 atoms, 252 k-points, spin-polarised): from 72 s (2 steps) to 2.2 min (4 steps) on 16 vCPUs (AMD EPYC), summing to 16 min."]}}